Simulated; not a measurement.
{"formula": "CaPbCdO2Cl2", "space_group": "Cm", "property": "relaxed structure and formation energy", "method": {"name": "r²SCAN", "program": "dft", "known_error": "On oxides and halides in our tests, it missed measured formation enthalpies by 0.07 eV per atom and volumes by 1% on average. Its competing phases and elements may have used any of our builds. Put on one zero, their energies agreed within 0.13 meV per atom in nine of ten, but about one magnetic run in fifty ended in another state."}, "notes": ["The values with spin–orbit coupling rest on a further run, with no atom moved. All the others leave it out. In our tests on four compounds of Pb, formation energies lay 0.12 eV per atom below measured enthalpies on average without the coupling, and 0.03 below with it.", "The hull is built from a list of measured and predicted phases of these elements, in the same method. Most of those were relaxed by a learned potential and then loosely by DFT, which in a few left the potential's cell as it was.", "Without spin–orbit coupling, which lowers free atoms of Tl, Pb, Bi and Po, the cohesive energy is too high.", "A label such as O1 counts that element's sites, in the structure's order.", "Our list of phases has no other structure of this formula, so none was compared.", "The gap in r²SCAN is typically 20 to 30% too narrow, by our tests.", "With spin–orbit coupling a gap in r²SCAN is usually too narrow, so it needn't be nearer the real one than the gap without."], "values": {"formation_energy_eV_per_atom": -1.913, "energy_above_hull_meV_per_atom": 20, "cohesive_energy_eV_per_atom": 3.95, "band_gap_eV": 3.39, "gap_is_direct": false, "least_direct_gap_eV": 3.46, "density_g_per_cm3": 5.27, "volume_Å3_per_atom": 20.83, "magnetic_order": "none", "formation_energy_with_spin_orbit_eV_per_atom": -1.875, "band_gap_with_spin_orbit_eV": 3.17, "least_direct_gap_with_spin_orbit_eV": 3.24, "dimensions_of_bonding": 3, "is_polar": true, "nearest_neighbours_Å": {"Cd–O": 2.09, "Pb–O": 2.25, "Ca–O": 2.28, "Cd–Cl": 2.71, "Ca–Cl": 2.98}, "neighbours": {"Ca": "3 O (2 at 2.28 and 1 at 2.33 Å) and 3 Cl (1 at 2.98 and 2 at 3.01 Å)", "Pb": "3 O (1 at 2.25 and 2 at 2.34 Å) [PbO₃, with angles of 80 and 110°]", "Cd": "2 O at 2.09 and 2.10 Å (177° apart) and 4 Cl (2 at 2.71 and 2 at 3.02 Å) [CdO₂Cl₄ octahedron, uneven bonds, angles 79 to 96°]", "O1": "1 Cd at 2.09 Å, 1 Ca at 2.33 Å and 2 Pb at 2.34 Å", "O2": "1 Cd at 2.10 Å, 1 Pb at 2.25 Å and 2 Ca at 2.28 Å", "Cl1": "2 Ca at 3.01 Å and 2 Cd at 3.02 Å", "Cl2": "2 Cd at 2.71 Å and 1 Ca at 2.98 Å"}, "shortest_distances_of_other_pairs_Å": {"Ca–Pb": 3.53, "Ca–Cd": 3.62, "Pb–Cd": 3.65, "Ca–Ca": 3.83, "Pb–Pb": 3.83, "Cd–Cd": 3.83}, "lowest_mixture_of_other_formulas": [{"formula": "Pb2CdO2Cl2", "space_group": "C2/m", "share_of_atoms": 0.5, "formation_energy_eV_per_atom": -1.394, "structure_is_from": "the Materials Project"}, {"formula": "Ca4OCl6", "space_group": "P6_3mc", "share_of_atoms": 0.262, "formation_energy_eV_per_atom": -2.849, "structure_is_from": "the Materials Project"}, {"formula": "Ca2Cd3O5", "space_group": "C2/m", "share_of_atoms": 0.238, "formation_energy_eV_per_atom": -2.057, "structure_is_from": "OQMD"}], "energy_above_that_mixture_meV_per_atom": 20}, "structure": {"cell": {"a": 12.49, "b": 3.827, "c": 7.249, "beta": 122.68}, "sites": [["Ca", "2a", 0, 0, 0], ["Pb", "2a", 0.4065, 0, 0.5275], ["Cd", "2a", 0.2081, 0, 0.7557], ["O", "2a", 0.0264, 0, 0.7051], ["O", "2a", 0.3951, 0, 0.8266], ["Cl", "2a", 0.627, 0, 0.3803], ["Cl", "2a", 0.7854, 0, 0.0683]], "relaxed_in": "r²SCAN", "before_relaxation": {"source": "a calculated one from the Open Quantum Materials Database", "space_group": "Cm", "cell": {"a": 12.372, "b": 3.824, "c": 7.32, "beta": 122.49}, "sites": [["Ca", "2a", 0, 0, 0], ["Pb", "2a", 0.3885, 0, 0.5196], ["Cd", "2a", 0.1986, 0, 0.7592], ["O", "2a", 0.0105, 0, 0.6934], ["O", "2a", 0.3894, 0, 0.8361], ["Cl", "2a", 0.6137, 0, 0.3836], ["Cl", "2a", 0.7572, 0, 0.0694]]}}, "notes_on_the_results": {"notes": ["DFT reaches this structure both by itself and after a learned potential has taken the relaxation's first steps. No distortion of lower symmetry was looked for, except any that an order of spins or orbitals brings, so the crystal may be unstable against one.", "Through its 3 O and 3 Cl, Ca shares edges with 2 Ca, 2 Pb and 3 Cd, and corners with 3 Cd. Through its 3 O, Pb shares edges with 2 Ca, and corners with 2 Pb (Pb–O–Pb 110°) and 3 Cd. Through its 2 O and 4 Cl, Cd shares edges with 3 Ca and 2 Cd, and corners with 3 Ca and 3 Pb.", "The formation energy is relative to fcc Ca, fcc Pb, hcp Cd, O₂ molecules and Cl₂ molecules.", "No moments survive from a start with parallel spins.", "The band gap is indirect, from the zone-boundary point k = (0, 0, 0.5) to the zone-boundary point k = (1, 0, −0.5). The least direct gap lies at a point near k = (1.11, 0, −0.24). Here k is in the reciprocal axes of the conventional cell."]}, "run_times": {"relaxation_and_ground_state": ["The learned potential PET-MAD, first guess at the structure, which DFT may not use (7 atoms): 16 s on 4 vCPUs (Intel Xeon).", "r²SCAN single point, 3 runs (7 atoms): from 8 s (45 k-points) to 21 s (72 k-points, spin-polarised) on 4 vCPUs (Intel Xeon), summing to 50 s.", "r²SCAN relaxation, 3 runs (7 atoms): from 15 s (45 k-points, 5 steps) to 34 s (72 k-points, 7 steps) on 4 vCPUs (Intel Xeon), summing to 76 s.", "r²SCAN relaxation (7 atoms, 288 k-points, 2 steps): 5 s on 16 vCPUs (AMD EPYC).", "r²SCAN single point with band energies, 3 runs (7 atoms, 72 k-points): from 13 s (bands at 11 k-points) to 27 s (bands at 114 k-points) on 4 vCPUs (Intel Xeon), summing to 58 s.", "r²SCAN+SOC single point with band energies (7 atoms, 45 k-points, bands at 11 k-points): 26 s on 4 vCPUs (Intel Xeon).", "r²SCAN+SOC single point with band energies (7 atoms, 45 k-points, with a search for the band edges over many further k-points): 7 s on 16 vCPUs (AMD EPYC).", "Together these used 18 vCPU-minutes."]}}